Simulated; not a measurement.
{"formula": "C24H30Cl2N2O6", "space_group": "P-1", "property": "orbital make-up of the electronic states", "method": {"name": "r²SCAN+rVV10, with Löwdin's projections of the states", "program": "our DFT code", "known_error": "In our tests on 61 crystals, our DFT code and VASP agreed within 0.05 eV on a centre and 1 point on a share nine times in ten, but another choice of orbitals often changes a share by 10 to 60% of itself, and typically moves a centre by 0.1 eV, or by 0.3 for an early metal's d and 0.7 for a metal's p."}, "notes": ["Our DFT code projects the states on free atoms' orbitals, made orthogonal by Löwdin's method, and our own script averages over energy, so counts and shares are approximate.", "A shell's centre is the mean energy of the middle 80% of its filled states, over all its element's atoms, and its marks are the means around their 10% and 90% points. Its count includes its share of the bonds, so a formally empty shell has one too.", "What a shell has below the lowest energy that is counted, as in the 2s bands of N, O and F, is left out, so its count can be short.", "Energies are from the valence-band top, and states are counted down to −12 eV. A shell may have gaps between its marks, so its centre is a mean and needn't be a level. Weight in a distant band can pull a mark far out, and the centre too.", "The shares of the highest filled and the lowest empty state are means over any states that are degenerate with them. Those within 0.3 eV can differ, since a flatter band nearby can outweigh that state.", "The rest of the states lies in shells that aren't named, such as most elements' outer s, or in no orbital, as between the atoms.", "The remaining notes are on the crystal's structure and ground state.", "In a crystal of molecules, the gap in r²SCAN+rVV10 was typically 35 to 45% narrower than by G₀W₀ in our tests."], "values": {"filled_shells": {"C 2p": {"electrons_per_atom": 2.7, "centre_eV": -4.17, "lower_mark_eV": -8.6, "upper_mark_eV": -0.8}, "H 1s": {"electrons_per_atom": 0.7, "centre_eV": -4.84, "lower_mark_eV": -9.2, "upper_mark_eV": -1.6}, "O 2p": {"electrons_per_atom": 4.7, "centre_eV": -3.01, "lower_mark_eV": -7.3, "upper_mark_eV": -0.4}, "N 2p": {"electrons_per_atom": 4.1, "centre_eV": -4.94, "lower_mark_eV": -9.0, "upper_mark_eV": -0.5}, "Cl 3p": {"electrons_per_atom": 5.1, "centre_eV": -2.67, "lower_mark_eV": -6.0, "upper_mark_eV": -0.8}}, "shares_within_0.3_eV_of_the_valence_band_top_percent": {"C 2p": 49, "O 2p": 34, "Cl 3p": 10, "N 2p": 4, "H 1s": 1, "the rest": 2}, "shares_within_0.3_eV_of_the_conduction_band_bottom_percent": {"C 2p": 76, "O 2p": 8, "N 2p": 8, "Cl 3p": 2, "H 1s": 1, "the rest": 5}, "shares_of_the_highest_filled_state_percent": {"C 2p": 65, "Cl 3p": 22, "O 2p": 7, "N 2p": 5, "H 1s": 1, "the rest": 1}, "shares_of_the_lowest_empty_state_percent": {"C 2p": 74, "O 2p": 9, "N 2p": 7, "Cl 3p": 2, "H 1s": 2, "the rest": 6}}, "structure": {"cell": {"a": 4.997, "b": 8.067, "c": 15.766, "alpha": 75.39, "beta": 89.38, "gamma": 74.97}, "sites": [["C", "2i", 0.0116, 0.4238, 0.3103], ["C", "2i", 0.0633, 0.4927, 0.5448], ["C", "2i", 0.0847, 0.7692, 0.0551], ["C", "2i", 0.1025, 0.3224, 0.1698], ["C", "2i", 0.1022, 0.0356, 0.753], ["C", "2i", 0.1108, 0.0725, 0.834], ["C", "2i", 0.116, 0.813, 0.1398], ["C", "2i", 0.1352, 0.883, 0.3023], ["C", "2i", 0.1375, 0.4074, 0.4005], ["C", "2i", 0.2178, 0.3262, 0.2567], ["C", "2i", 0.356, 0.7371, 0.1953], ["C", "2i", 0.3649, 0.7709, 0.277], ["H", "2i", 0.0609, 0.436, 0.7253], ["H", "2i", 0.1342, 0.3518, 0.58], ["H", "2i", 0.1712, 0.629, 0.6823], ["H", "2i", 0.2085, 0.2667, 0.4361], ["H", "2i", 0.2084, 0.2218, 0.0709], ["H", "2i", 0.2485, 0.5431, 0.5363], ["H", "2i", 0.2779, 0.946, 0.7332], ["H", "2i", 0.2962, 0.0131, 0.8771], ["H", "2i", 0.3049, 0.188, 0.2935], ["H", "2i", 0.2871, 0.6639, 0.9611], ["H", "2i", 0.3231, 0.4573, 0.3928], ["H", "2i", 0.396, 0.3826, 0.2433], ["H", "2i", 0.5028, 0.693, 0.04], ["H", "2i", 0.4528, 0.2902, 0.6787], ["H", "2i", 0.465, 0.3533, 0.8232], ["O", "2i", 0.1353, 0.601, 0.8602], ["O", "2i", 0.1541, 0.2005, 0.9789], ["O", "2i", 0.2882, 0.2255, 0.1294], ["N", "2i", 0.3111, 0.6952, 0.0188], ["Cl", "2i", 0.1469, 0.9204, 0.4061]], "relaxed_in": "r²SCAN+rVV10", "starting_structure": "a measured one from the Crystallography Open Database"}, "ground_state": {"method": "r²SCAN+rVV10", "program": "our DFT code", "energy_above_hull_meV_per_atom": 162, "magnetic_order": "none"}, "notes_on_the_results": {"notes": ["The remaining notes are on the crystal's structure and ground state.", "Its volume ends 6% smaller than in the measured structure from which it began. The calculation leaves out thermal and zero-point expansion."]}, "run_times": {"this_property": ["Our DFT code, r²SCAN+rVV10 single point with density of states (64 atoms, 60 k-points, 384-point k-mesh for the density of states): 2.3 min on 16 vCPUs (AMD EPYC)."]}}